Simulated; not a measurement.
{"material": "amorphous Y₃₇Hf₃₃Zr₃₀ oxide", "family": "amorphous high-κ oxides", "design": {"base": "Zr", "second": "Y", "second_percent": 37, "third": "Hf", "third_percent": 33, "fourth": null, "fourth_percent": 0, "nitrogen": 0}, "nominal_atomic_percent": {"Hf": 11.72, "O": 64.48, "Y": 13.14, "Zr": 10.66}, "method": "One cell of this glass, which learned potentials quenched from the melt and DFT then relaxed. One cell's values scatter about the glass's. Springs kept the hot anions from pairing. So fast a quench leaves more disorder than a real glass has, and the composition may really crystallise or unmix. VASP then calculated the cells in r²SCAN+rVV10 at one k-point, without spin. A cell counts as relaxed if no force is over 0.15 eV/Å. A learned potential proposes how the ions follow a strain or a field, and directions in which it slides are pinned. That can leave one cell's modulus a fifth too high. The moduli are Voigt's averages, an upper bound. Neighbours are counted within 1.32 times the cation's usual distance to its three nearest anions, and their means are over the cations. The mean bond length averages each kind of bond's median. The formation energy is from the elements' crystals and molecules, whose runs had their own cutoff and k-meshes, with no correction. The electrons' responses are plain r²SCAN's. The spectrum is of independent electrons on a finer mesh, with the empty bands raised by HSE06's shift. Tauc's line is fitted where α is 30,000 to 200,000 per cm, and no gap is given where it ends well below the cells' lowest transitions. The index is at 633 nm, from ε∞ in a finite field, with that spectrum's dispersion.", "check_against_measurements": {"summary": "Against measurements on dense films and bulk glasses of oxides and oxynitrides, this method's mean error, and its root-mean-square error in a change, were: density 1% low and 5% (45 cases); Young's modulus 18% low and 21% (29 cases); index 1% high and 3% (34 cases); dielectric constant κ 3% low and 37% (76 cases); Tauc gap 13% low and 23% (31 cases, and 1 with no value). Over amorphous materials of all sorts, they were 1% high and 2% for 50 bond lengths, and 1% high and 13% for 53 coordination numbers. No formation energy or thermal conductivity was compared.", "properties": {"density": {"bar": "met", "least_change_taken_as_resolved": "12%"}, "Young's modulus": {"bar": "missed, with an error in a change of 21% (23% among films), against a bar of 11% and 64% for predicting no change", "least_change_taken_as_resolved": "26%"}, "refractive index": {"bar": "missed, with an error in a change of 4.1% among films, against a bar of 3.5% and 19% for predicting no change", "least_change_taken_as_resolved": "7%"}, "dielectric constant κ": {"bar": "missed, with an error in a change of 37% (45% among films), against a bar of 15% and 90% for predicting no change", "least_change_taken_as_resolved": "57%"}, "Tauc gap": {"bar": "missed, with an error in a change of 23%, against a bar of 9% and 39% for predicting no change", "least_change_taken_as_resolved": "26%"}, "mean bond length": {"bar": "missed, with an error in a change of 2.7% among films, against a bar of 2% and 22% for predicting no change", "least_change_taken_as_resolved": "4%"}, "mean coordination number": {"bar": "missed, with an error in a change of 13% (15% among films), against a bar of 10% and 69% for predicting no change", "least_change_taken_as_resolved": "17%"}}}, "known_limit": "In the comparison with measurements, five of nine films with much La or Zr had a calculated κ of 1.6 to 1.8 times the measured one, though two of LaLuO₃ had a third too little. So a rise in κ that comes from adding either may not be real.", "atoms_in_the_cell": {"Hf": 12, "O": 67, "Y": 14, "Zr": 11}, "density_g_per_cm3": 6.64, "youngs_modulus_gpa": 138.91, "mean_coordination": 6.243, "mean_bond_length_angstrom": 2.186, "formation_energy_ev_per_atom": -3.75, "static_dielectric_constant": 20.985, "refractive_index": 2.077, "tauc_gap_ev": 5.262, "bulk_modulus_gpa": 134.365, "shear_modulus_gpa": 52.312, "electronic_dielectric_constant": 4.182, "hse06_gap_between_levels_at_gamma_ev": 4.929, "failures": [], "structure_from_the_learned_potential": {"cubic_cell_side_angstrom": 11.1, "positions_angstrom": {"Hf": [[2.677, 10.353, 10.502], [10.46, 9.482, 8.577], [9.537, 1.11, 1.721], [6.218, 4.986, 9.41], [8.733, 1.063, 9.283], [5.132, 10.316, 6.168], [6.052, 5.645, 1.47], [8.672, 6.685, 2.973], [1.905, 4.161, 7.493], [2.677, 9.365, 4.136], [11.093, 0.181, 4.845], [0.244, 9.593, 1.865]], "O": [[4.63, 0.213, 0.066], [1.756, 4.6, 5.396], [8.278, 1.71, 0.226], [8.619, 1.786, 7.415], [9.585, 4.991, 2.123], [4.32, 6.437, 5.343], [7.341, 4.506, 11.097], [6.255, 0.583, 2.518], [3.834, 1.46, 3.34], [4.178, 8.928, 10.833], [1.915, 3.707, 9.439], [8.48, 1.321, 3.386], [1.435, 8.41, 0.896], [5.313, 7.603, 2.239], [3.208, 9.287, 6.119], [4.741, 9.886, 8.199], [4.992, 3.32, 10.122], [10.696, 0.417, 9.086], [3.867, 3.678, 7.095], [9.044, 3.971, 5.629], [6.956, 8.208, 9.528], [10.661, 2.579, 1.009], [10.02, 6.479, 4.426], [0.203, 7.776, 7.59], [4.977, 5.928, 10.836], [2.866, 7.536, 3.401], [7.719, 6.933, 1.039], [9.375, 10.214, 4.619], [1.931, 6.144, 10.858], [0.648, 9.184, 3.912], [4.305, 3.893, 4.334], [6.863, 0.147, 5.515], [0.006, 4.999, 7.815], [1.434, 2.692, 3.501], [2.0, 0.207, 4.902], [8.023, 5.782, 8.642], [10.289, 8.068, 10.068], [8.916, 8.646, 7.257], [7.136, 6.39, 5.815], [0.129, 0.414, 2.759], [5.902, 3.494, 1.847], [6.598, 2.878, 5.072], [5.465, 6.233, 7.997], [2.842, 10.255, 2.328], [2.39, 6.149, 8.111], [8.636, 10.148, 9.549], [9.531, 10.307, 1.123], [4.134, 0.918, 6.527], [2.782, 0.856, 9.277], [10.45, 1.993, 5.022], [5.039, 9.583, 4.163], [6.905, 9.754, 0.609], [1.525, 2.191, 7.052], [9.961, 7.97, 1.87], [5.927, 8.469, 6.387], [1.612, 9.532, 9.026], [0.076, 10.282, 6.641], [7.643, 8.441, 3.705], [6.529, 3.609, 7.952], [10.447, 5.382, 10.549], [9.733, 2.923, 9.579], [1.235, 5.395, 2.839], [6.553, 0.838, 9.342], [3.913, 5.322, 1.997], [1.184, 0.052, 0.495], [6.84, 5.809, 3.369], [2.46, 2.45, 0.718]], "Y": [[6.083, 1.847, 0.315], [3.852, 7.565, 7.44], [3.383, 7.342, 1.027], [2.817, 2.386, 5.208], [0.271, 6.369, 1.207], [10.958, 4.239, 4.201], [3.231, 4.32, 11.07], [9.123, 4.118, 7.792], [2.077, 11.063, 7.358], [5.061, 9.938, 1.843], [10.355, 8.245, 5.635], [0.859, 1.976, 10.147], [5.662, 4.662, 6.101], [4.769, 2.07, 8.335]], "Zr": [[0.585, 6.477, 9.073], [7.364, 7.417, 7.576], [5.901, 7.472, 4.407], [5.945, 9.943, 9.854], [2.087, 1.325, 2.254], [8.444, 2.106, 5.465], [5.556, 2.436, 3.445], [9.299, 4.011, 0.237], [7.557, 10.496, 3.849], [8.5, 8.578, 0.067], [2.976, 5.498, 3.849]]}}, "structure_relaxed_by_dft": {"cubic_cell_side_angstrom": 11.095, "positions_angstrom": {"Hf": [[2.676, 10.341, 10.505], [10.444, 9.479, 8.567], [9.542, 1.103, 1.718], [6.223, 4.992, 9.409], [8.726, 1.065, 9.28], [5.126, 10.307, 6.165], [6.053, 5.64, 1.473], [8.667, 6.681, 2.98], [1.904, 4.163, 7.482], [2.682, 9.372, 4.134], [0.002, 0.187, 4.853], [0.255, 9.588, 1.871]], "O": [[4.632, 0.214, 0.063], [1.752, 4.597, 5.393], [8.281, 1.722, 0.233], [8.618, 1.764, 7.407], [9.576, 4.978, 2.131], [4.32, 6.432, 5.345], [7.338, 4.505, 0.0], [6.262, 0.592, 2.507], [3.834, 1.445, 3.326], [4.189, 8.931, 10.84], [1.921, 3.706, 9.431], [8.48, 1.332, 3.376], [1.439, 8.402, 0.894], [5.314, 7.613, 2.244], [3.201, 9.286, 6.119], [4.755, 9.873, 8.198], [4.99, 3.33, 10.107], [10.686, 0.41, 9.093], [3.868, 3.673, 7.082], [9.011, 3.972, 5.618], [6.961, 8.2, 9.531], [10.674, 2.573, 1.008], [10.021, 6.472, 4.426], [0.188, 7.772, 7.57], [4.983, 5.934, 10.835], [2.865, 7.536, 3.416], [7.72, 6.926, 1.053], [9.371, 10.239, 4.618], [1.931, 6.145, 10.848], [0.644, 9.19, 3.923], [4.306, 3.891, 4.325], [6.857, 0.131, 5.513], [0.001, 4.984, 7.816], [1.442, 2.707, 3.492], [2.01, 0.207, 4.894], [8.025, 5.787, 8.637], [10.299, 8.067, 10.071], [8.901, 8.659, 7.258], [7.142, 6.391, 5.814], [0.13, 0.414, 2.762], [5.886, 3.503, 1.842], [6.586, 2.853, 5.079], [5.463, 6.23, 7.993], [2.821, 10.242, 2.312], [2.386, 6.143, 8.101], [8.621, 10.139, 9.547], [9.539, 10.302, 1.113], [4.127, 0.91, 6.525], [2.784, 0.848, 9.282], [10.455, 2.007, 5.015], [5.019, 9.589, 4.16], [6.903, 9.742, 0.62], [1.523, 2.18, 7.052], [9.961, 7.969, 1.891], [5.912, 8.459, 6.383], [1.616, 9.515, 9.027], [0.073, 10.285, 6.651], [7.65, 8.435, 3.722], [6.542, 3.613, 7.949], [10.445, 5.373, 10.547], [9.721, 2.917, 9.568], [1.233, 5.394, 2.825], [6.556, 0.848, 9.349], [3.915, 5.328, 1.995], [1.176, 0.052, 0.49], [6.829, 5.807, 3.376], [2.473, 2.445, 0.708]], "Y": [[6.078, 1.855, 0.318], [3.848, 7.558, 7.425], [3.388, 7.339, 1.023], [2.82, 2.382, 5.208], [0.27, 6.373, 1.202], [10.935, 4.243, 4.189], [3.23, 4.316, 11.064], [9.108, 4.111, 7.78], [2.077, 11.054, 7.361], [5.053, 9.942, 1.841], [10.337, 8.252, 5.623], [0.861, 1.971, 10.132], [5.675, 4.656, 6.095], [4.764, 2.069, 8.33]], "Zr": [[0.578, 6.476, 9.069], [7.351, 7.42, 7.576], [5.885, 7.471, 4.4], [5.946, 9.942, 9.857], [2.075, 1.328, 2.248], [8.442, 2.092, 5.454], [5.55, 2.434, 3.444], [9.3, 3.999, 0.243], [7.552, 10.495, 3.838], [8.501, 8.573, 0.067], [2.97, 5.488, 3.849]]}}, "run_times": ["melt and quench on the learned potential PET-MAD-S 1.6 (with VASP's single points, to correct its pressure), 6 runs (96 to 104 atoms): 3,827 to 6,324 s each on 4 vCPUs (Intel Xeon).", "r²SCAN+rVV10 relaxation in VASP, 6 runs (96 to 104 atoms): 226 to 571 s each on 16 vCPUs (AMD EPYC, Intel Xeon).", "r²SCAN response to a field in VASP, 4 runs (99 to 104 atoms): 1,724 to 2,343 s each on 16 vCPUs (AMD EPYC, Intel Xeon).", "r²SCAN+rVV10 force constants in VASP, 4 runs (99 to 104 atoms): 506 to 872 s each on 16 vCPUs (AMD EPYC, Intel Xeon).", "r²SCAN+rVV10 elastic constants in VASP, 6 runs (96 to 104 atoms): 928 to 1,851 s each on 16 vCPUs (AMD EPYC).", "HSE06 levels in VASP, 4 runs (99 to 104 atoms): 217 to 479 s each on 16 vCPUs (AMD EPYC, Intel Xeon).", "r²SCAN optical spectrum in VASP, 4 runs (99 to 104 atoms): 576 to 986 s each on 16 vCPUs (AMD EPYC, Intel Xeon)."]}